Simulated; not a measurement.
{"formula": "FeF3", "space_group": "R-3c", "property": "refractive index and optical absorption", "method": {"name": "r²SCAN+U by independent particles, moved to HSE06's gap, without excitons, local fields, phonons or spin–orbit coupling", "program": "dft", "known_error": "We have no test on magnets, and in our tests on 54 other crystals with direct gaps over 1.2 eV, it missed the refractive index measured below the gap by 3% on average."}, "notes": ["In a magnet one shift for all transitions is crude, and those within an ion's own shell, which colour many such crystals, are missing.", "The onsets share the error of HSE06's gap. In our tests on 44 magnetic insulators of 3d metals, HSE06 missed the measured gap, mostly an edge of absorption, by 0.7 eV on average, and was usually too wide.", "Coordinates of k are in the reciprocal axes of the conventional cell.", "The remaining notes are on the crystal's structure and ground state.", "In our tests on five chlorides and bromides, the gap in r²SCAN with a U was up to 1.5 eV too narrow. We have tested no fluoride, whose gap may be several eV too narrow.", "r²SCAN+U can choose the wrong magnetic order, or give one to a crystal that really has none."], "values": {"refractive_index_at_long_wavelengths": 1.58, "electronic_permittivity": 2.49, "refractive_index_at_589_nm": 1.6, "refractive_index_at_589_nm_by_polarisation": {"across c": 1.6, "along c": 1.61}, "birefringence_at_long_wavelengths": 0.007, "birefringence_at_589_nm": 0.008, "abbe_number": 32, "onset_of_direct_absorption_at_1_per_μm_eV": 5.45, "onset_above_band_gap_eV": 0.0, "onset_of_direct_absorption_at_10_per_μm_eV": 5.5, "direct_absorption_at_589_nm_per_μm": 0, "efficiency_of_an_ideal_solar_cell_0.5_μm_thick_by_direct_absorption_percent": 0.0}, "measured": ["Measured: refractive index 1.54 (rhombohedral, single crystal, at 525 nm).", "Measured: refractive index 1.541 (at 589 nm, in the basal plane).", "Measured: refractive index 1.552 (at 589 nm, along c)."], "structure": {"cell": {"a": 5.147, "c": 13.417}, "sites": [["Fe", "6b", 0, 0, 0], ["F", "18e", 0.3977, 0, 0.25]], "relaxed_in": "r²SCAN+U (U = 2.5 eV on Fe)", "starting_structure": "a measured one from the Crystallography Open Database"}, "ground_state": {"method": "r²SCAN+U", "program": "dft", "energy_above_hull_meV_per_atom": 0, "magnetic_order": "antiferromagnetic"}, "notes_on_the_results": {"notes": ["Every transition is moved up by 1.30 eV, which makes the least direct gap 5.45 eV, as in HSE06. That is also its band gap.", "The transition across r²SCAN+U's least direct gap, at the zone-boundary point k = (0.5, 0, 0.5), is weak: its Kane energy 2|p|²/m is 0.34 eV, as a mean over polarisations (0.34 across c and 0.33 along c). That is summed over the 2 transitions within about 0.03 eV of the lowest. The first transition at that point whose mean Kane energy is 1 eV or more lies 1.15 eV higher. But absorption is strong just above that gap, so the transition across the least direct gap doesn't describe the edge.", "The polarisations' onsets lie close together: their spread, from where one reaches 1 per μm to where all do, is 0.01 eV.", "Up to 12 eV, the mean ε₂, smoothed, has 5 peaks, of which the lowest in energy and the most prominent are 1.8 at 5.7 eV, 7.2 at 6.6 eV, 2.0 at 7.7 eV and 1.3 at 10.1 eV."]}, "run_times": {"this_property": ["HSE06 single point (8 atoms, 4×4×4 k-mesh, spin-polarised): 27 s on 16 vCPUs (AMD EPYC).", "r²SCAN+U single point with independent-particle optics, 2 runs (8 atoms, 7×7×7 k-mesh, spin-polarised): 18 s (1 k-point for the optics, 25 empty bands) and 7.8 min (34 empty bands) on 4 vCPUs (AMD EPYC).", "Together these used 40 vCPU-minutes."]}}